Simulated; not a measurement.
{"formula": "C14H10CdN6S2", "space_group": "P-1", "property": "Bader charges", "method": {"name": "r²SCAN+rVV10, with Bader's analysis of the density", "program": "our DFT code", "known_error": "In our tests on over 100 crystals, our DFT code's and VASP's mean charges of an element differed by 0.01 e in the median, and by about 0.3 e at most, in perchlorates, where our DFT code's match a calculation with all the electrons."}, "notes": ["Sites are numbered by element in the order of the structure's list, and are given only where an element's atoms differ by 0.05 e or more.", "A Bader charge is not an oxidation state: in a salt it's usually smaller, and in an alloy it also counts how the atoms share the space.", "Our own script averages the atoms' charges, and gives any maximum of the density on a bond between two like atoms of a non-metal or metalloid to those atoms.", "The remaining notes are on the crystal's structure and ground state.", "The gap in r²SCAN+rVV10 is typically 20 to 30% too narrow, by our tests."], "structure": {"cell": {"a": 6.027, "b": 7.908, "c": 8.69, "alpha": 109.84, "beta": 101.44, "gamma": 94.21}, "sites": [["Cd", "1a", 0, 0, 0], ["C", "2i", 0.0836, 0.2871, 0.6393], ["C", "2i", 0.0999, 0.6922, 0.4759], ["C", "2i", 0.1124, 0.7795, 0.6475], ["C", "2i", 0.2221, 0.1071, 0.4064], ["C", "2i", 0.2447, 0.1836, 0.5787], ["C", "2i", 0.2694, 0.5785, 0.4226], ["C", "2i", 0.4904, 0.7855, 0.0125], ["N", "2i", 0.0457, 0.1249, 0.2948], ["N", "2i", 0.3297, 0.1721, 0.0069], ["N", "2i", 0.4262, 0.5554, 0.5348], ["H", "2i", 0.1018, 0.3538, 0.7736], ["H", "2i", 0.2545, 0.7677, 0.7394], ["H", "2i", 0.2603, 0.5131, 0.2881], ["H", "2i", 0.3475, 0.0294, 0.3535], ["H", "2i", 0.3911, 0.1676, 0.6647], ["S", "2i", 0.24, 0.7229, 0.0389]], "relaxed_in": "r²SCAN+rVV10", "starting_structure": "a measured one from the Crystallography Open Database"}, "values": {"mean_charges_e": {"Cd": 1.27, "C": 0.33, "N": -1.18, "H": 0.1, "S": 0.13}, "charges_of_unlike_sites_e": {"C1": -0.02, "C2": 0.0, "C3": 0.56, "C4": 0.54, "C5": 0.0, "C6": 0.68, "C7": 0.56, "N1": -1.34, "N2": -1.4, "N3": -0.82}, "mean_basin_volumes_Å3": {"Cd": 15.7, "C": 9.9, "N": 16.3, "H": 6.3, "S": 30.2}}, "ground_state": {"method": "r²SCAN+rVV10", "program": "our DFT code", "energy_above_hull_meV_per_atom": 279, "magnetic_order": "none"}, "notes_on_the_results": {"notes": ["The remaining notes are on the crystal's structure and ground state.", "Its volume ends 5% smaller than in the measured structure from which it began. The calculation leaves out thermal and zero-point expansion."]}, "run_times": {"this_property": ["Our DFT code, r²SCAN+rVV10 single point with Bader charges (33 atoms, 120 k-points): 20 s on 16 vCPUs (AMD EPYC)."]}}